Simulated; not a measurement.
{"formula": "NiV(BO3)2", "space_group": "P-1", "property": "magnetic ordering temperature, exchange couplings and magnons", "method": {"name": "r²SCAN+U (U = 2.4 eV on Ni and 1 eV on V) fit to collinear orders' energies, with a classical Monte Carlo", "program": "The DFT code and UppASD 6.0.2", "known_error": "On oxides and fluorides with a U it was mostly too low, and came within a quarter of the measured ordering temperature for 7 of 9 in our first test but only 1 of 11 in a second, where it gave 0.1 to 2 times the measured one, and it was far too high for a ferromagnetic iodide."}, "notes": ["The couplings are from the energies of collinear orders, with the relaxed crystal held. 24 runs were made, in cells of up to 40 atoms. The k-meshes have 30 to 60 points.", "The magnons are from linear spin-wave theory without anisotropy.", "The Curie–Weiss temperature is much rougher than an ordering temperature, and can have the wrong sign where couplings compete.", "A coupling's neighbours are the number of such pairs that an atom of its first site has, on average.", "With a U the couplings and magnons may still be too strong. Classical spins order too low, which can hide that in the temperature.", "The remaining notes are on the crystal's structure and ground state.", "The crystal's structure is within 0.1 Å of space group R-3.", "In our tests on oxides, the gap in r²SCAN with a U missed measured ones by 0.5 eV on average, and was about as often too wide as too narrow.", "r²SCAN+U can choose the wrong magnetic order, or give one to a crystal that really has none.", "With a U, an order of the d orbitals can distort a crystal far more than it really does."], "caution": "Some of these results are doubtful; see the notes after them.", "values": {"neel_temperature_K": 53, "mean_field_temperature_K": 78, "curie_weiss_temperature_K": -50, "model_keeps_the_order": true, "magnon_bandwidth_meV": 42, "fastest_magnon_speed_km_per_s": 9.5, "slowest_magnon_speed_km_per_s": 4.9, "mean_spins_with_what_they_induce_μB": {"Ni": 2.0, "V": 1.0}, "chief_couplings": [{"pair": "Ni–V", "distance_Å": 3.56, "neighbours": 2, "spins": "opposed", "J_meV": -2.3}, {"pair": "Ni–V", "distance_Å": 3.58, "neighbours": 2, "spins": "opposed", "J_meV": -6.06}, {"pair": "Ni–V", "distance_Å": 3.58, "neighbours": 2, "spins": "parallel", "J_meV": 1.26}, {"pair": "Ni–V", "distance_Å": 5.82, "neighbours": 2, "spins": "parallel", "J_meV": 0.46}, {"pair": "Ni–Ni", "distance_Å": 4.6, "neighbours": 2, "spins": "opposed", "J_meV": -0.81}, {"pair": "Ni–Ni", "distance_Å": 5.47, "neighbours": 2, "spins": "parallel", "J_meV": -0.63}, {"pair": "Ni–Ni", "distance_Å": 5.47, "neighbours": 2, "spins": "opposed", "J_meV": -0.47}, {"pair": "Ni–Ni", "distance_Å": 5.47, "neighbours": 2, "spins": "opposed", "J_meV": 0.27}, {"pair": "V–V", "distance_Å": 4.6, "neighbours": 2, "spins": "opposed", "J_meV": 0.45}, {"pair": "V–V", "distance_Å": 5.47, "neighbours": 2, "spins": "parallel", "J_meV": 0.38}, {"pair": "V–V", "distance_Å": 5.47, "neighbours": 2, "spins": "opposed", "J_meV": 0.21}]}, "structure": {"cell": {"a": 4.584, "b": 4.596, "c": 5.466, "alpha": 90.48, "beta": 114.58, "gamma": 119.59}, "sites": [["Ni", "1a", 0, 0, 0], ["V", "1g", 0, 0.5, 0.5], ["B", "2i", 0.4928, 0.2448, 0.7405], ["O", "2i", 0.1996, 0.466, 0.2607], ["O", "2i", 0.203, 0.2643, 0.7402], ["O", "2i", 0.4806, 0.9405, 0.742]], "relaxed_in": "r²SCAN+U (U = 2.4 eV on Ni and 1 eV on V)", "starting_structure": "a calculated one from the Open Quantum Materials Database"}, "ground_state": {"method": "r²SCAN+U", "program": "dft", "energy_above_hull_meV_per_atom": 14, "magnetic_order": "antiferromagnetic"}, "notes_on_the_results": {"notes": ["They are fitted to E = −Σ J e·e over pairs of unit vectors, so a positive J favours parallel spins. There are 16 couplings, out to 5.8 Å, which take in those of longer bonds. Of the couplings, 5 are too small to tell from none, and taken as none. The fit has no separate term for one bond within that reach, at 5.82 Å, so its coupling is either missing or taken in by others. The fit misses the energies by 0.17 meV per spin, where those energies span 20 meV per spin.", "All of one atom's couplings add up to: Ni +20.9, V +19.6 meV. In such a sum each counts as positive where it favours this order. In the model, parallel spins lie 17 meV per spin above this order, with the structure held.", "In the model this order is stable against every small turn, so no spiral, canting or other order lies lower.", "With the same couplings, quantum spins that all had one S would have mean-field and Curie–Weiss temperatures (S + 1)/S times as large as these classical ones. But the model's moments differ in size, and if the real spins do too, no such factor holds.", "The remaining notes are on the crystal's structure and ground state.", "The crystal's relaxation began in space group R-3 with 10 atoms in the primitive cell, and didn't keep that symmetry."]}, "run_times": {"this_property": ["r²SCAN+U single point, 24 runs (spin-polarised): from 10 s (20 atoms, 60 k-points) to 32 s (40 atoms, 36 k-points) on 16 vCPUs (AMD EPYC), summing to 8.3 min.", "UppASD, classical Heisenberg Monte Carlo temperature scan with the model's ground state and spin waves (4 spins and 30 couplings per cell, supercells of some thousands of spins): 23 s on 16 vCPUs (AMD EPYC).", "Together these used 2.3 vCPU-hours."]}}